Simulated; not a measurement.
{"formula": "In4SeS3", "space_group": "Pmn2_1", "property": "Bader charges", "method": {"name": "r²SCAN+rVV10, with Bader's analysis of the density", "program": "our DFT code", "known_error": "In our tests on over 100 crystals, our DFT code's and VASP's mean charges of an element differed by 0.01 e in the median, and by about 0.3 e at most, in perchlorates, where our DFT code's match a calculation with all the electrons."}, "notes": ["Sites are numbered by element in the order of the structure's list, and are given only where an element's atoms differ by 0.05 e or more.", "A Bader charge is not an oxidation state: in a salt it's usually smaller, and in an alloy it also counts how the atoms share the space.", "Our own script averages the atoms' charges, and gives any maximum of the density on a bond between two like atoms of a non-metal or metalloid to those atoms."], "caution": "The crystal's structure or ground state is in some doubt; see the notes after the results.", "values": {"mean_charges_e": {"In": 0.96, "Se": -0.88, "S": -0.99}, "charges_of_unlike_sites_e": {"In1": 1.29, "In2": 1.3, "In3": 0.63}, "mean_basin_volumes_Å3": {"In": 27.3, "Se": 33.5, "S": 32.2}}, "structure": {"cell": {"a": 7.869, "b": 9.598, "c": 6.394}, "sites": [["In", "2a", 0, 0.1213, 0], ["In", "2a", 0, 0.8678, 0.4901], ["In", "4b", 0.2256, 0.3443, 0.4647], ["Se", "2a", 0, 0.8606, 0.8985], ["S", "2a", 0, 0.1163, 0.3907], ["S", "4b", 0.2443, 0.2649, 0.8924]], "relaxed_in": "r²SCAN+rVV10", "starting_structure": "a calculated one from the Alexandria database"}, "ground_state": {"method": "r²SCAN+rVV10", "program": "our DFT code", "energy_above_hull_meV_per_atom": 143, "magnetic_order": "none"}, "notes_on_the_results": {"notes": ["The remaining notes are on the crystal's structure and ground state.", "At its size, the gap in r²SCAN+rVV10 is typically 20 to 40% too narrow, by our tests, and can be under half the real one."]}, "run_times": {"this_property": ["Our DFT code, r²SCAN+rVV10 single point with Bader charges (16 atoms, 80 k-points): 21 s on 16 vCPUs (AMD EPYC)."]}}